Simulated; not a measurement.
{"formula": "Sr2MgSnS5", "space_group": "Cmc2_1", "property": "electric field gradients and quadrupole couplings", "method": {"name": "r²SCAN", "program": "dft", "known_error": "In our tests on 74 crystals, 83 quadrupole couplings of various elements lay typically 10% from the measured ones, and within 25% four times in five, though small ones can be far off."}, "notes": ["The gradients are for atoms at rest. Vzz is the tensor's principal value of largest size. A coupling is the size of eQVzz/h, for the isotope's tabulated quadrupole moment Q (Stone, IAEA, INDC(NDS)-0833, 2021). A site's number counts its element's sites in the structure's order.", "Spin–orbit coupling is left out, which can move the gradients at and beside Sn. In our tests it moved some heavy elements' by next to nothing, and Bi's in Bi₂Se₃ by over half."], "values": {"sites": {"Sr1": {"Vzz_1e21_V_per_m2": -1.49, "asymmetry": 0.35, "isotope": "87Sr", "quadrupole_coupling_size_MHz": 11.0, "highest_NQR_line_MHz": 1.81}, "Sr2": {"Vzz_1e21_V_per_m2": 5.5, "asymmetry": 0.21, "isotope": "87Sr", "quadrupole_coupling_size_MHz": 40.5, "highest_NQR_line_MHz": 6.73}, "Mg": {"Vzz_1e21_V_per_m2": 1.12, "asymmetry": 0.19, "Vzz_axis": "at 61° to its shortest bond (to S)", "isotope": "25Mg", "quadrupole_coupling_size_MHz": 5.39, "highest_NQR_line_MHz": 1.61}, "Sn": {"Vzz_1e21_V_per_m2": -5.99, "asymmetry": 0.8}, "S1": {"Vzz_1e21_V_per_m2": -15.6, "asymmetry": 0.64, "isotope": "33S", "quadrupole_coupling_size_MHz": 26.1, "highest_NQR_line_MHz": 13.9}, "S2": {"Vzz_1e21_V_per_m2": 2.35, "asymmetry": 0.58, "isotope": "33S", "quadrupole_coupling_size_MHz": 3.95, "highest_NQR_line_MHz": 2.08}, "S3": {"Vzz_1e21_V_per_m2": 12.6, "asymmetry": 0.24, "isotope": "33S", "quadrupole_coupling_size_MHz": 21.2, "highest_NQR_line_MHz": 10.7}, "S4": {"Vzz_1e21_V_per_m2": -2.54, "asymmetry": 0.47, "isotope": "33S", "quadrupole_coupling_size_MHz": 4.26, "highest_NQR_line_MHz": 2.21}, "S5": {"Vzz_1e21_V_per_m2": 14.9, "asymmetry": 0.03, "isotope": "33S", "quadrupole_coupling_size_MHz": 25.0, "highest_NQR_line_MHz": 12.5}}}, "structure": {"cell": {"a": 3.914, "b": 18.247, "c": 12.132}, "sites": [["Sr", "4a", 0, 0.1267, 0], ["Sr", "4a", 0, 0.133, 0.3655], ["Mg", "4a", 0, 0.2244, 0.6457], ["Sn", "4a", 0, 0.4398, 0.2332], ["S", "4a", 0, 0.0389, 0.6158], ["S", "4a", 0, 0.2922, 0.0144], ["S", "4a", 0, 0.3167, 0.3003], ["S", "4a", 0, 0.3561, 0.6786], ["S", "4a", 0, 0.4993, 0.9044]], "relaxed_in": "r²SCAN", "starting_structure": "a calculated one from the Alexandria database"}, "ground_state": {"method": "r²SCAN", "program": "dft", "energy_above_hull_meV_per_atom": 67, "magnetic_order": "none"}, "notes_on_the_results": {"notes": ["The remaining notes are on the crystal's structure and ground state.", "At its size, the gap in r²SCAN is typically 20 to 40% too narrow, by our tests, and can be under half the real one."]}, "run_times": {"this_property": ["r²SCAN single point with electric field gradients (18 atoms, 80 k-points): 34 s on 4 vCPUs (AMD EPYC)."]}}